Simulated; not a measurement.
{"reaction": "AlMeCl2(OH2) → AlMeCl2 + H2O", "what": "Loss of OH2 from aquadichloro(methyl)aluminium as a neutral molecule, in the gas", "ligands": {"Me": "methyl", "OH2": "aqua"}, "about": "Each species is calculated as one uncharged molecule in vacuum, in its lowest form found, whatever its form in a real solid, liquid or vapour. Molecules are chosen to fill series, and some have never been made.", "series": ["Loss of L from AlMeCl2L as a neutral molecule, in the gas"], "method": {"program": "The DFT code, in Gaussian basis sets, with all electrons and scalar relativity (X2C).", "structures": "Shapes, conformers and spins were searched with the learned potential OrbMol-v2. The lowest few of each spin were then relaxed in PBE0-D3(BJ), which also gave the harmonic vibrations. That used x2c-TZVPPall on C and H, and the energies' basis on other atoms.", "energies": "Single points on those structures, each with a search for lower electronic states, in x2c-TZVPPall (quadruple zeta from K on) with added diffuse functions, and with no counterpoise correction. Open shells are unrestricted, and so is a singlet where that lowers it. Each species has the spin that is lowest in ωB97M-V, which is the main method. ωB97M(2) is a double hybrid.", "CCSD(T)": "On restricted Hartree–Fock orbitals, in x2c-TZVPPall, plus MP2's change on going to x2c-QZVPPall with added diffuse functions. Hf to Hg instead have cc-pwCVTZ-PP and cc-pwCVQZ-PP, with core potentials. The valence is correlated, with any shells just under it, and the rest is frozen. It isn't extrapolated to a complete basis.", "thermal_terms": "An ideal gas at 1 bar, of rigid rotors with PBE0-D3(BJ)'s unscaled harmonic vibrations. The entropy of modes under about 100 cm⁻¹ is damped by Grimme's formula. Only one conformer counts, so entropies and free energies of floppy molecules are rough. All the methods share these terms, and the spin–orbit shift.", "charges_and_bond_orders": "Intrinsic charges and spin populations come from the DFT code's own form of intrinsic atomic orbitals, and bond orders are Wiberg–Mayer indices in similar orbitals.", "spin_orbit_coupling": "Only degenerate radicals' first-order lowering is counted, from their PBE0 orbitals, or for a free atom from the DFT code's built-in PBE atom."}, "check_against_measurements": "On 25 measured binding enthalpies of neutral ligands (mostly CO on transition metals, and amines and ethers on group 13), ωB97M-V is off by a mean of 13 kJ/mol (12%), and misses the marks that were set beforehand. Its changes between like molecules are 52% off, and 23 of the 27 clear ones have the right sign. The other methods' mean errors are PBE0-D3(BJ) 14% (a miss), r²SCAN-D4 17% (a miss), ωB97M(2) 27% (a miss), CCSD(T) 9.9% on 18. CCSD(T)'s leaves out 2 cases with a free Cu atom or opposed spins, withheld by a rule made after this check showed that such values can be far off.", "check_of_the_search": "Of 139 random reactions that were searched again, with 2.5 times the effort and other random starts, 0 of 263 species and 2 of 32 saddles came out over 4 kJ/mol lower. The largest fall in a barrier was 41 kJ/mol (13%). The reaction enthalpies moved by a mean of 0.1 kJ/mol (0.04%). That leaves out 1 whose repeat hadn't ended.", "products_less_reactants": {"enthalpy_at_298_K_kJ_per_mol": {"ωB97M-V": 98.4, "PBE0-D3(BJ)": 97.6, "r²SCAN-D4": 100.9, "ωB97M(2)": 96.5, "CCSD(T)": 96.4}, "agreement": "The 5 values agree on its sign. They span 5 kJ/mol, or 5% of ωB97M-V's.", "its_parts_kJ_per_mol": {"ωB97M-V electronic energy": 105.9, "spin–orbit shift": 0.0, "PBE0-D3(BJ) zero-point energy": -11.1, "heating to 298 K": 3.6}, "PBE0-D3(BJ)_entropy_at_298_K_J_per_mol_K": 147, "ωB97M-V_Gibbs_energy_at_1_bar_kJ_per_mol": {"298 K": 54, "500 K": 25, "700 K": -3}, "D3(BJ)_dispersion's_part_of_PBE0's_value_kJ_per_mol": 6.9}, "the_broken_bond_in_PBE0-D3(BJ)": {"ligand": "OH2", "distances_Å": {"Al–O": 1.979}, "bond_order": 0.33, "relaxed_force_constant_N_per_m": 103, "ligand's_intrinsic_charge_e": 0.18, "ligand's_Bader_charge_e": 0.0, "electronic_energy_to_part_the_unrelaxed_fragments_kJ_per_mol": 126, "their_relaxation_afterwards_kJ_per_mol": {"the rest": -20, "the ligand": -1}}, "ceilings_on_the_rate": {"method": "A rough ceiling, as no path was searched: the equilibrium constant, times the rate at which the two products would rejoin if every collision of hard spheres 5 Å across did so, and at most kT/h. A barrier to rejoining, a change of spin or the need to line up makes the real rate lower, perhaps by powers of ten. It's the forward rate alone, in the high-pressure limit, so a small molecule at a reactor's pressure can be far slower, and a surface far faster. The rates aren't checked against measurements, and an error of 10 kJ/mol changes one 8-fold at 300 °C. The methods share their entropies, whose error can be tenfold too, and isn't in the spread.", "200 °C": {"log10_of_the_rate_per_s": {"ωB97M-V": 6.8, "PBE0-D3(BJ)": 6.9, "r²SCAN-D4": 6.5, "ωB97M(2)": 7.0, "CCSD(T)": 7.0}, "spread_across_methods_in_powers_of_ten": 0.5, "in_ωB97M-V": {"set_by": "the products' parting", "ΔH_kJ_per_mol": 97, "log10_of_the_prefactor_of_exp(−ΔH/RT)_per_s": 17.5}}, "300 °C": {"log10_of_the_rate_per_s": {"ωB97M-V": 8.6, "PBE0-D3(BJ)": 8.7, "r²SCAN-D4": 8.4, "ωB97M(2)": 8.8, "CCSD(T)": 8.8}, "spread_across_methods_in_powers_of_ten": 0.4, "in_ωB97M-V": {"set_by": "the products' parting", "ΔH_kJ_per_mol": 96, "log10_of_the_prefactor_of_exp(−ΔH/RT)_per_s": 17.3}}, "400 °C": {"log10_of_the_rate_per_s": {"ωB97M-V": 9.9, "PBE0-D3(BJ)": 9.9, "r²SCAN-D4": 9.7, "ωB97M(2)": 10.0, "CCSD(T)": 10.0}, "spread_across_methods_in_powers_of_ten": 0.4, "in_ωB97M-V": {"set_by": "the products' parting", "ΔH_kJ_per_mol": 94, "log10_of_the_prefactor_of_exp(−ΔH/RT)_per_s": 17.2}}}, "species": [{"species": "AlMeCl2(OH2)", "name": "aquadichloro(methyl)aluminium", "formula": "CH5AlCl2O", "spin": "singlet", "starts_relaxed": {"by the learned potential": 40, "by DFT, until clearly higher": 1}, "in_PBE0-D3(BJ)": {"bonds_to_the_centre": [{"ligand": "Me", "count": 1, "distances_Å": {"Al–C": 1.933}, "bond_order": 0.8, "relaxed_force_constant_N_per_m": 247, "ligand's_intrinsic_charge_e": -0.39}, {"ligand": "Cl", "count": 2, "distances_Å": {"Al–Cl": 2.137}, "bond_order": 0.83, "relaxed_force_constant_N_per_m": 201, "ligand's_intrinsic_charge_e": -0.43}, {"ligand": "OH2", "count": 1, "distances_Å": {"Al–O": 1.979}, "bond_order": 0.33, "relaxed_force_constant_N_per_m": 103, "ligand's_intrinsic_charge_e": 0.18}], "angles_degrees": {"C–Al–Cl": [119], "C–Al–O": [109], "Cl–Al–Cl": [115], "Cl–Al–O": [95]}, "centre's_charge_e": {"intrinsic": 1.06, "Bader": 2.4}, "dipole_moment_D": 4.06, "highest_filled_level_eV": -8.22, "orbital_gap_eV": 7.13, "zero_point_energy_kJ_per_mol": 169.5, "entropy_at_298_K_J_per_mol_K": 384, "strongest_harmonic_infrared_bands_[cm⁻¹,km/mol]": [[552, 283], [699, 144], [733, 166], [1626, 103], [3854, 168]], "atoms_Å": "Al 0.000 0.000 0.000; C 0.750 -0.741 1.620; H 1.672 -1.292 1.421; H 0.992 0.053 2.331; H 0.048 -1.417 2.114; Cl -1.994 0.768 0.048; Cl 1.300 0.996 -1.373; O -0.430 -1.485 -1.235; H 0.054 -1.348 -2.060; H -1.372 -1.451 -1.442"}}, {"species": "AlMeCl2", "name": "dichloro(methyl)aluminium", "formula": "CH3AlCl2", "spin": "singlet", "starts_relaxed": {"by the learned potential": 24, "by DFT, until clearly higher": 3}, "in_PBE0-D3(BJ)": {"bonds_to_the_centre": [{"ligand": "Me", "count": 1, "distances_Å": {"Al–C": 1.927}, "bond_order": 0.84, "relaxed_force_constant_N_per_m": 249, "ligand's_intrinsic_charge_e": -0.35}, {"ligand": "Cl", "count": 2, "distances_Å": {"Al–Cl": 2.09}, "bond_order": 0.95, "relaxed_force_constant_N_per_m": 259, "ligand's_intrinsic_charge_e": -0.37}], "angles_degrees": {"C–Al–Cl": [121, 122], "Cl–Al–Cl": [116]}, "centre's_charge_e": {"intrinsic": 1.09, "Bader": 2.35}, "dipole_moment_D": 2.06, "highest_filled_level_eV": -8.89, "orbital_gap_eV": 7.95, "zero_point_energy_kJ_per_mol": 101.7, "entropy_at_298_K_J_per_mol_K": 343, "strongest_harmonic_infrared_bands_[cm⁻¹,km/mol]": [[421, 20], [569, 106], [664, 36], [701, 89], [720, 125]], "atoms_Å": "Al 0.000 0.000 0.000; C -1.059 0.596 1.495; H -0.999 -0.094 2.337; H -2.108 0.681 1.201; H -0.736 1.586 1.824; Cl 0.456 1.287 -1.582; Cl 0.739 -1.949 -0.143"}}, {"species": "H2O", "name": "water", "formula": "H2O", "smiles": "O", "spin": "singlet"}], "run_times": ["search over shapes, conformers and spins, with the learned potential OrbMol-v2, 3 runs (3 to 10 atoms): 13 to 39 s each on 4 vCPUs (AMD EPYC, Intel Xeon).", "PBE0-D3(BJ) relaxations and vibrations, in the DFT code, 3 runs (3 to 10 atoms): 7 to 80 s each on 4 vCPUs (AMD EPYC).", "single points in four functionals, with PBE0's charges and bond orders, in the DFT code, 3 runs (3 to 10 atoms): 13 to 59 s each on 4 vCPUs (AMD EPYC).", "CCSD(T) in a triple-zeta basis, and MP2 in a quadruple-zeta one, in the DFT code (10 atoms): 22 s on 16 vCPUs (AMD EPYC).", "CCSD(T) in a triple-zeta basis, and MP2 in a quadruple-zeta one, in the DFT code (7 atoms): 20 s on 8 vCPUs (AMD EPYC).", "CCSD(T) in a triple-zeta basis, and MP2 in a quadruple-zeta one, in the DFT code (3 atoms): 3 s on 4 vCPUs (AMD EPYC).", "PBE0-D3(BJ) single points of the two unrelaxed fragments, in the DFT code (7 atoms): 7 s on 4 vCPUs (AMD EPYC)."]}